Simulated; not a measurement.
{"material": "amorphous SiO₂/largely crystalline HfO₂ with an oxide layer of 75% Pm and 25% Eu", "family": "dipole layers between amorphous silica and largely crystalline hafnia", "design": {"dopant": "Eu", "codopant": "Pm", "share": 75}, "added_cations_1e14_per_cm2": {"Eu": 1.81, "Pm": 5.44}, "method": "Learned potentials made this structure. NEP89 quenched the two films, and PET-MAD relaxed them, and then, with every mass set to 25 u, melted the middle of the stack at 5000 K, held it at 3200 K for 4.5 ps, cooled it to 1400 K in 9 ps and then to 100 K, and relaxed it. r²SCAN in VASP at 420 eV (PAW, Γ point, dipole correction) then relaxed it for up to 12 steps, towards 0.12 eV/Å. Atoms tagged 0 stayed where the potentials put them, and those tagged 2 moved as one body. A threshold shift is the vacuum step of a blank, which is the same stack with a layer of HfO₂, less this stack's. The learned potential is poor for open 4f shells, so it melted Y in place of Eu, and only the DFT relaxation tells the two apart. There Eu is trivalent, with its 4f electrons held in the core, so their levels are left out of the gap. The learned potential is poor for open 4f shells, so it melted La in place of Pm, and only the DFT relaxation tells the two apart. There Pm is trivalent, with its 4f electrons held in the core, so their levels are left out of the gap. Our DFT code has no PAW file of Eu, Gd or Yb with 4f in the core, so VASP calculated these cells. The undoped ones are our DFT code's.", "check_against_measurements": "This method missed its check: for six elements, differences between mean shifts were 0.32 V off, where 0.25 was allowed and predicting no change gives 0.44. That supports a large change's direction, and not its size. The other quantities are unchecked. No measured shift was compared for Eu. No measured shift was compared for Pm.", "limits": "There is no silicon channel, gate metal or fixed charge, and the layer was put at the interface by hand. The potentials have no explicit long-range electrostatics. PET-MAD's energies favour large dipoles more than r²SCAN's do, so it probably exaggerates differences between layers. The slab's free faces can set its gap. The melt's height is fixed by an assumed volume for each oxide, which the added thickness mostly repeats.", "note": "This is one small glass. Its step scatters from glass to glass by 0.6 to 1.2 V, depending on the layer, so only the mean of many is a prediction. A state's shares are of its weight inside VASP's PAW spheres, and another division would give other shares.", "caution": "Some of these results are doubtful; see the notes after them.", "zero_of_the_shifts": "The blank only adds HfO₂ to HfO₂, which should shift nothing, yet its vacuum step lies 0.26 ± 0.05 V from that of the stack with no layer, for an unknown cause. So the zero of these shifts is unsure by about that much, and those from the blank were mostly more negative than the measured ones.", "threshold_shift_of_all_cells_V": {"mean": -0.5, "standard_error": 0.063, "cells": 128, "mean_from_the_stack_with_no_layer": -0.236}, "r2SCAN": {"vacuum_step_hafnia_less_silica_eV": -1.116, "slab_gap_eV": 4.25, "highest_filled_state_shares": {"O": 0.87, "Si": 0.0, "Hf": 0.09, "Pm": 0.0, "Eu": 0.04}, "lowest_empty_state_shares": {"O": 0.21, "Si": 0.0, "Hf": 0.78, "Pm": 0.0, "Eu": 0.01}, "threshold_shift_V": -0.559, "largest_force_left_eV_per_angstrom": 0.425, "dopants": {"Eu": {"effective_coordination_number": 6.15, "oxygen_bond_angstrom": 2.332, "share_of_its_oxygens_on_Si": 0.23, "share_of_its_oxygens_on_Hf": 0.85}, "Pm": {"effective_coordination_number": 5.29, "oxygen_bond_angstrom": 2.362, "share_of_its_oxygens_on_Si": 0.59, "share_of_its_oxygens_on_Hf": 0.48}}, "Si_O_Si_bridges": 40, "oxygens_on_one_Si": 16, "O_O_bonds": 0}, "structure_from_the_learned_potentials": {"cell_angstrom": [10.5, 10.5, 30.0], "elements": "O O O Si O O O Si Si Si O O O O Si O O O O O O O O O O Si Si O O O Si Si O Si O O Si O O O Si Si Si O Si O O Si O O O O O O O O Si O Si O O Si Si O Si O Si Si O Si O O O Hf O O Hf O O Hf O O O Hf O O Hf Hf Hf O O Hf Hf O O O Hf Hf O O O O O O O Hf O Hf Hf Hf O O O O O O O Hf O O Hf O O Hf O Hf O O O Hf Hf O Hf O O O O O O O O Hf Hf O O Pm O Pm O O O Eu Pm Pm O O O O O Pm Eu Pm O O", "tags": "10011101101011011000001010011010111000100000101001110010001011000011011122122111111212222111221121222212211112121222111122112111111121211222212111111111111111111111", "positions_angstrom": [[10.02, 8.118, 17.156], [8.244, 7.063, 5.391], [1.873, 1.411, 7.21], [4.193, 3.192, 15.633], [3.618, 3.845, 10.724], [2.495, 6.179, 10.332], [1.326, 9.439, 7.479], [6.683, 5.876, 10.899], [9.895, 2.773, 9.869], [7.905, 9.722, 8.686], [6.757, 2.233, 12.589], [9.821, 8.393, 6.669], [7.027, 6.564, 13.54], [3.695, 0.583, 11.992], [4.308, 3.884, 6.6], [2.595, 7.677, 18.126], [5.975, 2.982, 10.073], [9.495, 9.501, 9.016], [7.973, 9.884, 5.476], [5.726, 4.216, 5.876], [7.394, 2.097, 5.743], [3.8, 10.243, 7.704], [3.649, 9.616, 15.101], [7.485, 3.846, 7.793], [7.115, 5.668, 9.372], [7.238, 3.66, 6.18], [0.405, 1.994, 6.96], [0.604, 2.561, 10.892], [7.297, 4.554, 11.694], [1.698, 5.361, 7.946], [7.588, 8.025, 13.904], [2.68, 9.256, 8.327], [1.57, 0.901, 14.13], [3.524, 9.568, 11.427], [8.467, 2.261, 10.542], [7.784, 0.582, 7.806], [1.443, 4.853, 6.416], [3.001, 4.612, 5.905], [5.073, 5.993, 11.115], [8.394, 4.509, 5.401], [8.338, 4.94, 8.651], [3.43, 1.327, 7.6], [1.965, 6.646, 8.885], [0.536, 7.417, 8.942], [6.769, 8.868, 11.302], [4.382, 4.26, 8.203], [9.486, 4.354, 9.621], [0.031, 8.687, 8.072], [7.431, 8.528, 7.648], [2.777, 9.585, 9.954], [5.179, 9.051, 11.594], [0.491, 5.031, 17.996], [0.649, 3.451, 6.323], [0.347, 5.81, 5.612], [7.095, 9.83, 10.06], [4.195, 2.248, 6.512], [9.213, 5.822, 5.928], [9.158, 5.789, 7.554], [7.143, 2.922, 11.206], [9.852, 1.128, 6.079], [3.948, 7.077, 15.991], [2.142, 10.23, 15.118], [8.248, 0.815, 6.252], [3.086, 7.684, 8.267], [8.273, 8.459, 6.233], [10.147, 2.132, 8.355], [3.543, 5.398, 11.277], [4.513, 3.266, 9.482], [3.798, 1.894, 9.072], [0.012, 7.877, 15.605], [2.868, 8.53, 12.437], [7.587, 9.202, 12.681], [9.094, 1.075, 22.333], [5.171, 9.912, 23.034], [9.075, 3.598, 19.189], [3.897, 2.769, 24.231], [5.37, 6.232, 22.721], [9.355, 7.985, 21.897], [5.844, 7.313, 17.864], [0.782, 4.184, 19.831], [8.255, 6.085, 18.764], [6.245, 4.578, 19.445], [7.72, 5.816, 16.228], [2.79, 7.794, 23.978], [0.779, 6.503, 15.449], [1.002, 4.445, 22.538], [5.264, 2.699, 22.691], [7.724, 1.032, 23.869], [0.332, 6.441, 22.521], [7.142, 1.272, 19.292], [5.038, 2.59, 20.631], [5.451, 0.692, 20.134], [2.55, 4.448, 23.841], [3.351, 9.749, 24.426], [8.781, 3.858, 22.03], [7.19, 6.736, 21.534], [10.432, 2.643, 22.798], [2.724, 1.896, 17.857], [5.969, 8.18, 23.523], [6.819, 6.02, 24.218], [3.756, 4.352, 22.196], [6.284, 4.418, 22.314], [4.698, 2.161, 16.828], [8.684, 9.553, 23.832], [1.096, 8.39, 23.068], [9.075, 4.676, 17.334], [10.058, 5.71, 20.669], [4.255, 8.612, 17.272], [7.987, 4.895, 20.434], [7.945, 7.654, 23.393], [4.475, 8.783, 19.367], [9.093, 2.702, 24.351], [7.205, 1.529, 15.241], [1.419, 2.778, 24.403], [1.52, 6.203, 24.282], [1.074, 0.786, 22.863], [8.735, 0.706, 17.43], [6.255, 7.863, 19.948], [10.044, 10.17, 20.222], [2.351, 5.551, 20.182], [10.181, 9.882, 22.27], [3.824, 7.822, 22.32], [4.139, 5.014, 18.071], [4.176, 4.394, 20.052], [6.108, 0.089, 24.609], [6.75, 1.466, 17.187], [5.974, 9.442, 21.163], [4.806, 6.366, 20.591], [2.017, 0.44, 16.594], [6.046, 5.232, 17.496], [9.472, 1.387, 19.362], [0.521, 1.958, 18.108], [7.856, 4.346, 23.716], [7.872, 8.695, 19.215], [6.387, 0.971, 22.304], [1.201, 7.888, 20.707], [2.58, 3.227, 19.353], [6.618, 2.784, 24.199], [9.249, 6.078, 23.729], [3.774, 0.973, 22.355], [3.975, 6.06, 24.24], [2.995, 7.476, 20.137], [2.649, 1.168, 24.002], [0.223, 2.447, 20.738], [5.827, 10.093, 17.198], [7.408, 4.192, 14.443], [6.434, 8.718, 14.832], [4.254, 7.312, 13.788], [9.043, 8.078, 14.711], [2.678, 3.486, 16.218], [4.184, 2.447, 14.202], [9.879, 7.796, 19.519], [7.704, 8.544, 16.931], [10.249, 1.494, 15.896], [9.472, 3.632, 15.628], [7.25, 3.51, 17.214], [3.864, 0.762, 18.942], [5.245, 4.461, 15.594], [0.913, 9.142, 15.11], [2.331, 2.357, 12.434], [2.313, 5.761, 16.883], [5.634, 0.55, 13.852], [7.254, 7.37, 11.052], [3.188, 5.336, 12.82]]}, "structure_after_r2SCAN": {"cell_angstrom": [10.5, 10.5, 30.0], "elements": "O O O Si O O O Si Si Si O O O O Si O O O O O O O O O O Si Si O O O Si Si O Si O O Si O O O Si Si Si O Si O O Si O O O O O O O O Si O Si O O Si Si O Si O Si Si O Si O O O Hf O O Hf O O Hf O O O Hf O O Hf Hf Hf O O Hf Hf O O O Hf Hf O O O O O O O Hf O Hf Hf Hf O O O O O O O Hf O O Hf O O Hf O Hf O O O Hf Hf O Hf O O O O O O O O Hf Hf O O Pm O Pm O O O Eu Pm Pm O O O O O Pm Eu Pm O O", "tags": "10011101101011011000001010011010111000100000101001110010001011000011011122122111111212222111221121222212211112121222111122112111111121211222212111111111111111111111", "positions_angstrom": [[8.92, 8.758, 17.194], [8.244, 7.063, 5.391], [1.873, 1.411, 7.21], [3.277, 3.635, 15.517], [3.47, 3.814, 10.719], [2.401, 6.182, 10.348], [1.326, 9.439, 7.479], [6.585, 5.943, 10.874], [9.781, 2.755, 9.856], [7.905, 9.722, 8.686], [6.454, 2.344, 12.624], [9.821, 8.393, 6.669], [6.118, 6.888, 13.602], [3.519, 0.596, 12.019], [4.308, 3.884, 6.6], [1.536, 8.308, 18.024], [5.914, 3.104, 10.099], [9.495, 9.501, 9.016], [7.973, 9.884, 5.476], [5.726, 4.216, 5.876], [7.394, 2.097, 5.743], [3.8, 10.243, 7.704], [2.453, 10.077, 15.482], [7.485, 3.846, 7.793], [7.191, 5.748, 9.408], [7.238, 3.66, 6.18], [0.405, 1.994, 6.96], [0.481, 2.506, 10.859], [7.15, 4.675, 11.794], [1.698, 5.361, 7.946], [6.662, 8.372, 13.932], [2.68, 9.256, 8.327], [0.869, 1.442, 14.041], [3.356, 9.593, 11.345], [8.344, 2.357, 10.625], [7.784, 0.582, 7.806], [1.443, 4.853, 6.416], [3.001, 4.612, 5.905], [4.971, 5.924, 10.899], [8.394, 4.509, 5.401], [8.338, 4.94, 8.651], [3.43, 1.327, 7.6], [1.965, 6.646, 8.885], [0.536, 7.417, 8.942], [6.418, 8.937, 11.162], [4.382, 4.26, 8.203], [9.47, 4.345, 9.616], [0.031, 8.687, 8.072], [7.431, 8.528, 7.648], [2.515, 9.646, 9.925], [4.848, 9.032, 10.936], [-0.656, 5.673, 17.967], [0.649, 3.451, 6.323], [0.347, 5.81, 5.612], [7.104, 9.859, 10.049], [4.195, 2.248, 6.512], [9.213, 5.822, 5.928], [9.158, 5.789, 7.554], [7.016, 3.03, 11.294], [9.852, 1.128, 6.079], [3.188, 7.413, 16.09], [1.093, 10.912, 15.276], [8.248, 0.815, 6.252], [3.086, 7.684, 8.267], [8.273, 8.459, 6.233], [10.147, 2.132, 8.355], [3.474, 5.386, 11.236], [4.445, 3.289, 9.506], [3.798, 1.894, 9.072], [-1.017, 8.61, 15.667], [2.81, 8.603, 12.47], [6.763, 9.471, 12.677], [7.889, 1.893, 22.336], [3.966, 10.73, 23.037], [7.889, 4.342, 19.238], [2.692, 3.587, 24.234], [4.165, 7.05, 22.724], [8.174, 8.799, 21.916], [4.806, 7.89, 17.959], [-0.336, 4.931, 19.817], [7.275, 6.859, 18.748], [5.137, 5.455, 19.409], [6.579, 6.472, 16.256], [1.585, 8.612, 23.981], [-0.114, 7.342, 15.39], [-0.203, 5.263, 22.541], [4.059, 3.517, 22.694], [6.519, 1.85, 23.872], [-0.872, 7.259, 22.524], [6.037, 2.014, 19.284], [3.932, 3.426, 20.646], [4.359, 1.54, 20.194], [1.345, 5.266, 23.844], [2.146, 10.567, 24.429], [7.586, 4.69, 22.04], [5.997, 7.56, 21.535], [9.227, 3.461, 22.801], [1.726, 2.704, 17.867], [4.764, 8.998, 23.526], [5.614, 6.838, 24.222], [2.551, 5.17, 22.199], [5.08, 5.236, 22.317], [3.732, 2.775, 16.848], [7.479, 10.371, 23.835], [-0.109, 9.208, 23.071], [7.905, 5.344, 17.391], [8.937, 6.477, 20.677], [3.227, 9.134, 17.2], [6.872, 5.72, 20.415], [6.74, 8.472, 23.396], [3.346, 9.493, 19.249], [7.888, 3.52, 24.354], [6.314, 2.203, 15.29], [0.214, 3.596, 24.406], [0.316, 7.021, 24.285], [-0.131, 1.604, 22.866], [7.748, 1.472, 17.483], [5.098, 8.655, 19.947], [8.899, 10.973, 20.255], [1.236, 6.31, 20.013], [8.976, 10.7, 22.273], [2.619, 8.64, 22.323], [3.009, 5.443, 18.025], [3.058, 5.178, 20.057], [4.903, 0.907, 24.612], [5.728, 2.009, 17.206], [4.722, 10.248, 21.148], [3.621, 7.156, 20.59], [0.868, 1.32, 16.637], [4.839, 5.858, 17.388], [8.372, 2.185, 19.37], [-0.564, 2.804, 18.155], [6.651, 5.164, 23.72], [6.674, 9.476, 19.167], [5.182, 1.789, 22.308], [0.106, 8.612, 20.725], [1.449, 3.932, 19.425], [5.413, 3.602, 24.202], [8.044, 6.896, 23.732], [2.569, 1.791, 22.358], [2.77, 6.878, 24.243], [1.866, 8.239, 20.08], [1.444, 1.986, 24.005], [-0.937, 3.249, 20.771], [4.939, 10.648, 16.988], [6.477, 4.512, 14.574], [5.448, 9.094, 14.769], [3.738, 7.235, 13.955], [8.028, 8.579, 14.809], [1.749, 4.02, 16.018], [3.544, 2.713, 14.198], [8.75, 8.609, 19.524], [6.608, 8.894, 16.955], [9.25, 2.198, 16.029], [8.436, 4.296, 15.694], [6.13, 4.175, 17.18], [2.857, 1.56, 18.942], [4.247, 4.976, 15.429], [-0.31, 10.031, 15.258], [2.07, 2.329, 12.355], [1.208, 6.341, 16.856], [5.121, 0.908, 13.863], [7.063, 7.456, 11.17], [3.118, 5.367, 12.777]]}, "notes_on_the_results": {"known_limit": "Where our DFT code holds a lanthanide's 4f shell in the core, it uses pslibrary's PAW files with an added f projector. That projector was set by agreement with VASP, so a repeat in VASP isn't wholly independent. "}, "run_times": ["melt and quench of 2 cells with the learned potential PET-MAD, 64 runs (164 atoms): 1,916 to 7,999 s each on 4 vCPUs (AMD EPYC, Intel Xeon).", "r²SCAN relaxation in VASP, 128 runs (164 atoms): 861 to 7,116 s each on 16 vCPUs (AMD EPYC, Intel Xeon).", "HSE06 single point in VASP, 4 runs (164 atoms): 1,146 to 2,007 s each on 16 vCPUs (AMD EPYC)."]}